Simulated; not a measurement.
{"formula": "KIr2F11", "space_group": "I4/mcm", "property": "relaxed structure and formation energy", "method": {"name": "r²SCAN", "program": "our DFT code", "known_error": "On oxides and halides in our tests, it missed measured formation enthalpies by 0.07 eV per atom and volumes by 1% on average. Its competing phases and elements may have used any of our builds. Put on one zero, their energies agreed within 0.13 meV per atom in nine of ten, but about one magnetic run in fifty ended in another state."}, "notes": ["A learned potential took the relaxation's first steps, and DFT finished it. No distortion of lower symmetry was looked for, except any that an order of spins or orbitals brings, so the crystal may be unstable against one.", "The values with spin–orbit coupling rest on a further run, with no atom moved and the spins started along c. All the others leave it out. In our tests on six compounds, our DFT code and VASP differed by 0.01 eV per atom on average in the coupling's effect on the formation energy.", "The hull is built from a list of measured and predicted phases of these elements, in the same method. Most of those were relaxed by a learned potential and then loosely by DFT, which in a few left the potential's cell as it was.", "In our tests the cohesive energies of 22 transition metals missed by 0.4 eV per atom on average, and a compound carries its elements' errors in proportion.", "A label such as F1 counts that element's sites, in the structure's order.", "The formation energy is relative to bcc K, fcc Ir and F₂ molecules.", "Our list of phases has no other structure of this formula, so none was compared.", "Its two gaps alone don't show whether spin–orbit coupling has inverted the bands.", "With spin–orbit coupling a gap in r²SCAN is usually too narrow, unless the bands are inverted, so it needn't be nearer the real one than the gap without.", "The magnetic orders were compared without spin–orbit coupling, which is strong on Ir, and can change which is lowest.", "r²SCAN can choose the wrong magnetic order, or give one to a crystal that really has none."], "caution": "Some of these results are doubtful; see the notes after them.", "structure": {"cell": {"a": 9.303, "c": 11.044}, "sites": [["K", "4a", 0, 0, 0.25], ["Ir", "8h", 0.1508, 0.6508, 0], ["F", "4d", 0, 0.5, 0], ["F", "8h", 0.2914, 0.7914, 0], ["F", "32m", 0.0515, 0.2473, 0.3795]], "relaxed_in": "r²SCAN", "before_relaxation": {"source": "a calculated one from the Alexandria database", "space_group": "Ibam", "cell": {"a": 9.517, "b": 9.581, "c": 11.048}, "sites": [["K", "4a", 0, 0, 0.25], ["Ir", "8j", 0.1467, 0.349, 0], ["F", "4d", 0.5, 0, 0], ["F", "8j", 0.2168, 0.7074, 0], ["F", "16k", 0.046, 0.2505, 0.1221], ["F", "16k", 0.2495, 0.4454, 0.1221]]}}, "values": {"formation_energy_eV_per_atom": -1.895, "energy_above_hull_meV_per_atom": 17, "cohesive_energy_eV_per_atom": 3.66, "band_gap_eV": 0.36, "gap_is_direct": true, "least_direct_gap_eV": 0.36, "density_g_per_cm3": 4.4, "volume_Å3_per_atom": 17.07, "magnetic_order": "antiferromagnetic", "kind_of_order_is_decided_in_this_method": false, "net_moment_μB_per_formula_unit": 0.0, "formation_energy_with_spin_orbit_eV_per_atom": -1.917, "band_gap_with_spin_orbit_eV": 0.17, "dimensions_of_bonding": 3, "is_polar": false, "nearest_neighbours_Å": {"Ir–F": 1.85, "K–F": 2.75}, "neighbours": {"K": "8 F at 2.75 Å", "Ir": "6 F (1 at 1.85, 4 at 1.88 and 1 at 1.98 Å) [IrF₆ octahedron]", "F1": "2 Ir at 1.98 Å (180° apart)", "F2": "1 Ir at 1.85 Å", "F3": "1 Ir at 1.88 Å and 1 K at 2.75 Å"}, "shortest_distances_of_other_pairs_Å": {"Ir–Ir": 3.97}, "lowest_mixture_of_other_formulas": [{"formula": "KIrF6", "space_group": "R-3", "share_of_atoms": 0.571, "formation_energy_eV_per_atom": -2.138, "structure_is_by_analogy": true}, {"formula": "IrF6", "space_group": "Pnma", "share_of_atoms": 0.333, "formation_energy_eV_per_atom": -1.634, "structure_is_from": "the Materials Project"}, {"formula": "IrF3", "space_group": "R-3c", "share_of_atoms": 0.095, "formation_energy_eV_per_atom": -1.534, "structure_is_from": "the Materials Project"}], "energy_above_that_mixture_meV_per_atom": 17}, "notes_on_the_results": {"notes": ["The crystal's relaxation began in space group Ibam with 28 atoms in the primitive cell, and ended within 0.03 Å of the higher symmetry of space group I4/mcm.", "Through its 6 F, Ir shares a corner with 1 Ir (Ir–F–Ir 180°). That count leaves out K.", "The magnetic order is undecided, since the lowest states are too close to rank with confidence.", "The gap depends on the order: in r²SCAN and on the same k-points, another state, with a net moment of 4.0 μB per formula unit, has a gap that is 0.17 eV narrower.", "The band gap is direct, at the zone-boundary point k = (0.5, 0, 0.5). The valence bands are as high at the zone-boundary point k = (0.5, 0.5, 0), to within 0.01 eV. The conduction bands are as low at the zone-boundary point k = (0, 0, 1), to within 0.01 eV. Here k is in the reciprocal axes of the conventional cell.", "Without a U, the gap in r²SCAN of a compound with moments on an open d shell can be several times too narrow.", "By the formula's charges, its Ir has four 5d electrons, and in an octahedron spin–orbit coupling usually leaves such an ion with no moment (J = 0). So the real crystal may well have no moments on Ir, and no order of them. In our tests K₂OsBr₆ and Ba₂YIrO₆ kept their moments even with the coupling, though both are really non-magnetic (Warzanowski et al., doi:10.1103/PhysRevB.108.125120, 2023; and Hammerath et al., arXiv:1707.06027, 2017)."]}, "run_times": {"relaxation_and_ground_state": ["The learned potential PET-MAD, first guess at the structure, which DFT may not use (28 atoms): 13 s on 4 vCPUs (AMD EPYC).", "Our DFT code, r²SCAN single point, 4 runs (28 atoms, 3×3×3 k-mesh): from 7 s (light settings) to 16 s (spin-polarised, light settings) on 4 vCPUs (AMD EPYC), summing to 46 s.", "Our DFT code, r²SCAN single point, 11 runs (spin-polarised): from 7 s (28 atoms, 3×3×3 k-mesh, light settings) to 76 s (28 atoms, 128 k-points) on 16 vCPUs, summing to 4.5 min.", "Our DFT code, r²SCAN relaxation, 6 runs (spin-polarised): from 11 s (28 atoms, 96 k-points, 2 steps) to 6.5 min (28 atoms, 48 k-points, 10 steps) on 16 vCPUs, summing to 9.2 min.", "Our DFT code, r²SCAN single point with band energies, 3 runs (28 atoms, spin-polarised): from 8 s (3×3×3 k-mesh, bands at 10 k-points) to 33 s (96 k-points, bands at 78 k-points) on 16 vCPUs (AMD EPYC), summing to 66 s.", "Our DFT code, r²SCAN+SOC single point with band energies, 2 runs (28 atoms, 3×3×3 k-mesh): 22 s (bands at 10 k-points) and 22 s (with a search for the band edges over many further k-points) on 16 vCPUs (AMD EPYC).", "Together these used 4.2 vCPU-hours."]}}